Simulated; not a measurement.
{"step": "Al(CH3)2Br* → Al(CH3)2* + Br*", "face": "Al₃Sc(111)", "about": "Part of a network of reactions for the thermal atomic layer deposition of Al3Sc on itself. The slab was cut from the crystal at rev-vdW-DF2's lattice (a = 4.094 Å), and is 7.3 Å thick, with its lowest 50% of atoms held and Al and Sc outermost. In rev-vdW-DF2 it had the lowest surface energy of 9 endings of 5 low-index faces that aren't polar, each in its smallest cell, at chemical potentials midway between those of the film's equilibria with its two neighbouring solids. In rev-vdW-DF2's tests of this slab with Cl, CO and an adatom, a finer k-mesh than the energies' moved an energy of adsorption by up to 0.03 eV (2.3%), a wider cell (where the site was the same) by 0.04 eV (2.8%), and more held layers by 0.11 eV (7.6%), where the percentages are of those energies' mean size.", "method": "Plane-wave PAW DFT in our DFT code. rev-vdW-DF2 made the structures and vibrations, from starts that learned potentials proposed, and r²SCAN+rVV10, optB88-vdW and RPBE are single points on those structures. optB88-vdW is close kin to rev-vdW-DF2, so their agreement shows little, and RPBE has no dispersion, so it binds large fragments too weakly. A star marks what is adsorbed. Each fragment is alone in its cell on a clean face, where a film that grows is crowded and rough. Energies are electronic, with no zero-point energy unless they say so. The slab is Al48Sc16, with its lowest 32 atoms held, in a cell of 1.16 nm² by 25 Å, with a dipole correction. Its k-mesh is 2×2 shifted for structures and 3×3 shifted for energies, which are extrapolated from a Gaussian smearing of 0.2 eV. Each energy had a search for lower electronic states. rev-vdW-DF2's also tested for a magnet, and the other methods have spin only where it found one. Wavenumbers are with the slab held still, so by the reduced mass the stretch of a bond to one of its atoms is too low, by up to about half where that atom is much the lighter. Reactants and products are each at their lowest found, and apart, from runs that aren't among those timed here. Free molecules and solids were relaxed in rev-vdW-DF2 too, in cells and meshes of their own, and each method has one cutoff for them and the slab. Atoms count as bonded within 1.22 times the sum of their covalent radii plus 0.1 Å, and hollows of different stacking aren't told apart.", "search": "The learned potential PET-MAD began 18 scans and 40 guesses with the bonds half made, and refined the lowest, which it also tried at 24 other places. Another learned potential climbed from 32 copies of the lowest tops. DFT tried 4 of the lowest paths, and a lower one may exist. Moves between sites and conformers are taken to be faster than the step. One calculator jumped between all these structures, which is the likely cause of any warning on its trajectory's energy.", "known_errors": ["Against 15 barriers of small molecules on Ru, Rh, Ir and NiAl, derived from measurements (three are those of functionals that match molecular beams, one of them RPBE), the mean absolute error was 0.41 eV (46% of the mean size) in rev-vdW-DF2, 0.50 (55%) in r²SCAN+rVV10, 0.35 (39%) in optB88-vdW and 0.16 (18%) in RPBE. On average rev-vdW-DF2 put the 7 from the gas 0.56 eV (77%) too low, the 5 splittings on the surface 0.29 eV (31%) too low and the 3 recombinations 0.28 eV (22%) too high. In rev-vdW-DF2, 29 differences between them of over 0.2 eV (0.87 on average) were 58% off, and 86% had the right sign. So rev-vdW-DF2 missed our pass mark (0.2 eV and 25%, with differences under 50% off and 85% right in sign). RPBE met it. Trends between faces are barely tested. No measured case had a halogen, a precursor or a large ligand, or was on Mo or a silicide.", "In all 26 whole reactions that were checked against tabulated enthalpies (of metal halides, carbonyls and RuO₄), all four methods put the way from the gaseous precursor to the film too far uphill, by a mean 1.6 to 1.9 eV a molecule (47% to 57% of the mean size). Their spread doesn't show this error, and how it's shared among the steps is unknown.", "A random 162 steps were searched again on PET-MAD alone, about three times as hard and from another seed. In rev-vdW-DF2 its top was over 0.1 eV lower (about 14% of a typical barrier) in 24, and that much higher in 11. Only 10 of the lower ones were converged saddles that lead to the products, and those were at most 0.5 eV lower.", "As a test of the program alone, VASP made r²SCAN+rVV10 single points on the same structures for 1099 steps of smaller fragments without spin. Its barriers differed from our DFT code's by a mean 0.004 eV (0.6% of their mean size), and by at most 0.03."], "outcome": "The top is a saddle that was converged on DFT's forces, with a negative curvature along its mode. DFT relaxations from its two sides gave the structures before and after it. Those could stop at 0.05 eV/Å, so either may be a shelf and no true minimum. The saddle's mode hardly changes the reacting Al–Br distance, so it's mainly another motion, such as a turn, a slide or an approach to the slab.", "top_above_the_reactants_eV": {"rev-vdW-DF2": 0.2, "r²SCAN+rVV10": 0.22, "optB88-vdW": 0.19, "RPBE": 0.22, "range": "0.03 eV, 14% of their mean size (0.03 eV without RPBE)"}, "top_above_the_free_molecule_eV": {"rev-vdW-DF2": -1.27, "r²SCAN+rVV10": -1.31, "optB88-vdW": -1.33, "RPBE": -0.39, "range": "0.94 eV, 87% of their mean size (0.06 eV without RPBE)", "signs": "agree"}, "reaction_energy_eV": {"rev-vdW-DF2": -0.26, "r²SCAN+rVV10": -0.29, "optB88-vdW": -0.2, "RPBE": -0.17, "range": "0.12 eV, 52% of their mean size (0.09 eV without RPBE)", "signs": "agree"}, "rates": {"about": "By transition-state theory, at kT/h over the highest in free energy of the top and the two sides, with no tunnelling, diffusion or count of equivalent paths. Where two fragments meet, a constant is per site, and is to be multiplied by both coverages. The adsorbate's atoms vibrate harmonically on a rigid slab, with imaginary modes and those under 50 cm⁻¹ raised to that, which understates the entropy of what is loosely bound.", "°C": [200, 300, 400], "forward": {"rev-vdW-DF2_zero_point_change_to_the_top_eV": -0.02, "rev-vdW-DF2_prefactor_over_the_top_at_300_°C_per_s": "2.3e+12", "log10_rate_constant_per_s": {"rev-vdW-DF2": [10.4, 10.8, 11.0], "r²SCAN+rVV10": [10.2, 10.6, 10.8], "optB88-vdW": [10.5, 10.8, 11.1], "RPBE": [10.2, 10.6, 10.9], "range": [0.3, 0.2, 0.3], "range_without_RPBE": [0.3, 0.2, 0.3]}}, "backward": {"rev-vdW-DF2_zero_point_change_to_the_top_eV": -0.01, "rev-vdW-DF2_prefactor_over_the_top_at_300_°C_per_s": "2.5e+12", "log10_rate_constant_per_s": {"rev-vdW-DF2": [7.7, 8.5, 9.1], "r²SCAN+rVV10": [7.0, 8.0, 8.6], "optB88-vdW": [8.3, 9.0, 9.5], "RPBE": [8.4, 9.1, 9.6], "range": [1.4, 1.1, 1.0], "range_without_RPBE": [1.3, 1.0, 0.9]}}, "from_the_gas": {"about": "Of an ideal gas that is trapped at every collision, and then either leaves or takes this step, on 15 sites a nm².", "collisions_per_site_and_s_at_10_Pa": [6900.0, 6300.0, 5800.0], "log10_chance_per_collision": {"rev-vdW-DF2": [0.0, 0.0, 0.0], "r²SCAN+rVV10": [0.0, 0.0, 0.0], "optB88-vdW": [0.0, 0.0, 0.0], "RPBE": [-1.6, -2.1, -2.5], "range": [1.6, 2.1, 2.5], "range_without_RPBE": [0.0, 0.0, 0.0]}}}, "in_rev-vdW-DF2": {"apart": {"Al(CH3)2Br*": "Al to 2 Al and 1 Sc; Br to 1 Sc", "Al(CH3)2*": "Al to 2 Al and 1 Sc; C to 1 Sc", "Br*": "Br to 2 Al and 1 Sc"}, "along_the_path": {"before": {"eV_against_the_top_on_the_structures_mesh": -0.21, "parting_Al1–Br2_Å": 2.47, "bonded": "Al to 2 Al and 1 Sc; Br to 1 Sc"}, "top": {"eV_against_the_top_on_the_structures_mesh": 0.0, "parting_Al1–Br2_Å": 2.61, "bonded": "Al to 1 Al; Br to 1 Sc"}, "after": {"eV_against_the_top_on_the_structures_mesh": -0.46, "parting_Al1–Br2_Å": 4.53, "bonded": "Al to 2 Al and 1 Sc; Br to 2 Al and 1 Sc; C to 1 Sc"}}, "at_the_top": {"bonds_to_the_slab_Å": {"Al1–Al(s)": [2.73], "Br2–Sc(s)": [2.72]}, "own_bonds_Å": {"Al1–Br2": 2.61, "Al1–C3": 1.98, "Al1–C7": 1.98}, "bader_charge_e": -0.31, "bader_charges_e": {"Al1": 1.91, "Br2": -0.73, "C3": -0.71, "C7": -0.71}, "work_function_eV": {"clean": 4.43, "with_it": 4.58}, "d_band_centre_of_the_bonded_atoms_when_clean_eV": 1.95, "largest_move_of_a_slab_atom_Å": 0.27, "wavenumbers_cm-1": "29i 27 52 89 93 118 122 133 144 159 175 201 540 576 590 647 650 692 1162 1174 1376 1385 1392 1393 2886 2909 2957 2982 2999 3003", "structure_Å": "Al1 0.00 0.00 2.39; Br2 -1.97 -1.70 2.64; C3 1.44 -1.07 3.22; H4 1.56 -2.08 2.80; H5 1.17 -1.19 4.29; H6 2.41 -0.56 3.17; C7 -0.55 1.70 3.24; H8 -0.03 2.59 2.82; H9 -1.63 1.89 3.14; H10 -0.29 1.68 4.31; Al(s) -0.78 0.00 -0.23; Sc(s) -2.20 -2.52 0.06"}}, "notes": ["No barrier was sought between the gas and its adsorbed state."], "run_times": ["a search for a fragment's poses with the learned potential PET-MAD (74 atoms): 504 s on 16 vCPUs (AMD EPYC).", "a search for a step's saddles with the learned potential PET-MAD (74 atoms): 953 s on 16 vCPUs (AMD EPYC).", "rev-vdW-DF2 search for a saddle and its ends in our DFT code, with the learned potential PET-MAD choosing the steps, 4 runs (74 atoms): 254 to 1,570 s each on 16 vCPUs (AMD EPYC).", "rev-vdW-DF2 relaxation of a slab in our DFT code (64 atoms): 17 s on 16 vCPUs (AMD EPYC).", "rev-vdW-DF2 single point on a slab in our DFT code, with a search for lower electronic states, 3 runs (64 to 74 atoms): 14 to 152 s each on 16 vCPUs (AMD EPYC).", "r²SCAN+rVV10 single point on a slab in our DFT code, with a search for lower electronic states, 2 runs (64 to 74 atoms): 59 to 120 s each on 16 vCPUs (AMD EPYC).", "optB88-vdW single point on a slab in our DFT code, with a search for lower electronic states, 2 runs (64 to 74 atoms): 23 to 55 s each on 16 vCPUs (AMD EPYC).", "RPBE single point on a slab in our DFT code, with a search for lower electronic states, 2 runs (64 to 74 atoms): 12 to 20 s each on 16 vCPUs (AMD EPYC).", "searches for saddles and their ends with a learned potential, and not DFT (74 atoms): 19 s on one shared H100.", "rev-vdW-DF2 force constants of an adsorbate by finite differences in our DFT code, 2 runs (74 atoms): 247 to 282 s each on 16 vCPUs (AMD EPYC)."]}